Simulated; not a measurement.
{"formula": "NbRu4Sn3", "space_group": "I4/mmm", "property": "electric field gradients and quadrupole couplings", "method": {"name": "r²SCAN", "program": "dft", "known_error": "In our tests on 74 crystals, none a known magnet or with a U, 83 quadrupole couplings lay typically 10% from the measured ones, but small ones can be far off, and in four salts with nearly degenerate d orbitals Fe's Mössbauer splittings were mostly 1.6 to 3 times too large."}, "notes": ["The gradients are for atoms at rest. Vzz is the tensor's principal value of largest size. A coupling is the size of eQVzz/h, for the isotope's tabulated quadrupole moment Q (Stone, IAEA, INDC(NDS)-0833, 2021). A site's number counts its element's sites in the structure's order.", "Spin–orbit coupling is left out, which can move the gradients at and beside Sn. In our tests it moved some heavy elements' by next to nothing, and Bi's in Bi₂Se₃ by over half.", "The gradients are those of the magnetic state, whose order, uneven filling of the orbitals or slight distortion can give a site a gradient or an asymmetry that the structure's symmetry forbids. Where it makes a site's atoms differ, the largest is given. An NQR line leaves out the hyperfine field of that order, which would split it."], "caution": "Some of these results are doubtful; see the notes after them.", "values": {"sites": {"Nb": {"Vzz_1e21_V_per_m2": 0.65, "asymmetry": 0.25, "Vzz_axis": "at right angles to c", "isotope": "93Nb", "quadrupole_coupling_size_MHz": 5.04, "highest_NQR_line_MHz": 0.835}, "Ru": {"Vzz_1e21_V_per_m2": 1.66, "asymmetry": 0.14, "isotope": "101Ru", "quadrupole_coupling_size_MHz": 18.4, "highest_NQR_line_MHz": 5.5}, "Sn1": {"Vzz_1e21_V_per_m2": 8.81, "asymmetry": 0.05}, "Sn2": {"Vzz_1e21_V_per_m2": -4.46, "asymmetry": 0.82}}}, "structure": {"cell": {"a": 4.559, "c": 12.542}, "sites": [["Nb", "2a", 0, 0, 0], ["Ru", "8g", 0, 0.5, 0.1233], ["Sn", "2b", 0, 0, 0.5], ["Sn", "4e", 0, 0, 0.2474]], "relaxed_in": "r²SCAN", "starting_structure": "a calculated one from the Alexandria database"}, "ground_state": {"method": "r²SCAN", "program": "dft", "energy_above_hull_meV_per_atom": 58, "magnetic_order": "ferromagnetic", "kind_of_order_is_decided_in_this_method": false}, "notes_on_the_results": {"notes": ["By Löwdin's projections, Nb's d orbitals hold 4.05 electrons, and dxy + dx²−y² − (dxz + dyz)/2 − dz² is 0.00, with z along the axis of Vzz. These counts move charge from anions to cations, so they compare only between sites with like neighbours, and to about 0.03 electron. A positive imbalance makes Vzz more positive, but uneven p orbitals, which aren't counted, often outweigh it.", "At Ru, Sn1 and Sn2, a coarser mesh of k-points may change the gradient by up to a quarter, or by 0.04 × 10²¹ V/m² where it is small.", "Where the asymmetry is near 1, Vzz's sign and axis say little.", "The remaining notes are on the crystal's structure and ground state.", "The magnetic order is undecided, since the lowest states are too close to rank with confidence. DFT often gives a metal weak moments that the real one lacks, so this one's may not be real.", "A distortion to a lower symmetry strains the crystal by up to 2.6%, which is averaged out in the structure that is given."]}, "run_times": {"this_property": ["r²SCAN single point with electric field gradients, 2 runs (16 atoms, spin-polarised): 49 s (320 k-points) and 81 s (720 k-points) on 16 vCPUs (AMD EPYC).", "r²SCAN single point (16 atoms, 400 k-points, spin-polarised): 58 s on 16 vCPUs (AMD EPYC).", "Together these used 50 vCPU-minutes."]}}